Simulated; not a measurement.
{"formula": "BaY2PdSe4", "space_group": "Cmcm", "property": "relaxed structure and formation energy", "method": {"name": "r²SCAN+rVV10", "program": "dft", "known_error": "On compounds with a large volume per atom in our tests, it missed measured formation enthalpies by 0.06 eV per atom and volumes by 1.7% on average. Its competing phases and elements may have used one too. Put on one zero, their energies agreed within 0.13 meV per atom in nine of ten, but about one magnetic run in fifty ended in another state."}, "notes": ["A learned potential took the relaxation's first steps, and DFT finished it. No distortion of lower symmetry was looked for, except any that an order of spins or orbitals brings, so the crystal may be unstable against one.", "The hull is built from a list of measured and predicted phases of these elements, in the same method. Most of those were relaxed by a learned potential and then loosely by DFT, which in a few left the potential's cell as it was.", "In our tests the cohesive energies of 22 transition metals missed by 0.4 eV per atom on average, and a compound carries its elements' errors in proportion.", "A label such as Se1 counts that element's sites, in the structure's order.", "Our list of phases has no other structure of this formula, so none was compared."], "caution": "Some of these results are doubtful; see the notes after them.", "values": {"formation_energy_eV_per_atom": -1.983, "energy_above_hull_meV_per_atom": 50, "cohesive_energy_eV_per_atom": 5.25, "band_gap_eV": 0.65, "gap_is_direct": false, "least_direct_gap_eV": 0.74, "density_g_per_cm3": 5.96, "volume_Å3_per_atom": 25.69, "magnetic_order": "none", "dimensions_of_bonding": 3, "is_polar": false, "nearest_neighbours_Å": {"Pd–Se": 2.55, "Y–Se": 2.8, "Ba–Se": 3.12}, "neighbours": {"Ba": "8 Se (2 at 3.12, 4 at 3.28 and 2 at 3.92 Å) and 3 Pd (2 at 3.76 and 1 at 3.80 Å) [1 more Se at 4.61 Å]", "Y": "6 Se at 2.80 to 2.96 Å and 2 Pd at 3.30 Å [YSe₆ octahedron, angles 82 to 96°]", "Pd": "4 Se (2 at 2.55 and 2 at 2.57 Å) and 4 Y at 3.30 Å [PdSe₄ tetrahedron, angles 104 to 111°]", "Se1": "4 Y at 2.96 Å and 2 Ba at 3.92 Å", "Se2": "2 Pd at 2.55 Å, 2 Y at 2.80 Å and 2 Ba at 3.12 Å", "Se3": "1 Pd at 2.57 Å, 3 Y (2 at 2.87 and 1 at 2.89 Å) and 2 Ba at 3.28 Å"}, "lowest_mixture_of_other_formulas": [{"formula": "BaY2Se4", "space_group": "Pnma", "share_of_atoms": 0.875, "formation_energy_eV_per_atom": -2.323, "structure_is_from": "the Materials Project"}, {"formula": "Pd", "share_of_atoms": 0.125}], "energy_above_that_mixture_meV_per_atom": 50}, "structure": {"cell": {"a": 4.157, "b": 13.868, "c": 14.262}, "sites": [["Ba", "4c", 0, 0.1182, 0.25], ["Y", "8f", 0, 0.367, 0.0718], ["Pd", "4c", 0, 0.8439, 0.25], ["Se", "4a", 0, 0, 0], ["Se", "4c", 0, 0.4508, 0.25], ["Se", "8f", 0, 0.2706, 0.6082]], "relaxed_in": "r²SCAN+rVV10", "before_relaxation": {"source": "a calculated one from the Alexandria database", "space_group": "Cmcm", "cell": {"a": 4.193, "b": 14.021, "c": 14.436}, "sites": [["Ba", "4c", 0, 0.1196, 0.25], ["Y", "8f", 0, 0.3676, 0.0725], ["Pd", "4c", 0, 0.8444, 0.25], ["Se", "4a", 0, 0, 0], ["Se", "4c", 0, 0.4511, 0.25], ["Se", "8f", 0, 0.2693, 0.6076]]}}, "notes_on_the_results": {"notes": ["With a gap as narrow as this crystal's, r²SCAN+rVV10 can put the wrong valley lowest, as it does in Ge.", "Through its 8 Se, Ba shares faces with 2 Ba, edges with 10 Y and 3 Pd, and corners with 2 Ba, 4 Y and 2 Pd. Through its 6 Se, Y shares edges with 5 Ba, 5 Y and 2 Pd, and corners with 2 Ba, 3 Y (Y–Se–Y 131 to 180°) and 1 Pd. Through its 4 Se, Pd shares edges with 3 Ba and 4 Y, and corners with 2 Ba, 2 Y and 2 Pd (Pd–Se–Pd 109°).", "The formation energy is relative to bcc Ba, hcp Y (ferromagnetic in r²SCAN+rVV10, unlike the real metal; the moments lower that metal by about 40 meV per Y atom), fcc Pd (ferromagnetic in r²SCAN+rVV10, unlike the real metal; the moments lower that metal by about 10 meV per Pd atom) and trigonal Se.", "No moments survive from a start with parallel spins.", "The band gap is indirect, from Γ to a point near k = (0, 1, 0.37). The least direct gap lies at a point near k = (0, 1, 0.26). Here k is in the reciprocal axes of the conventional cell.", "At its size, the gap in r²SCAN+rVV10 is typically 20 to 40% too narrow, by our tests, and can be under half the real one."]}, "run_times": {"relaxation_and_ground_state": ["The learned potential PET-MAD, first guess at the structure, which DFT may not use (16 atoms): 14 s on 4 vCPUs (AMD EPYC).", "r²SCAN+rVV10 single point (16 atoms, 24 k-points, spin-polarised): 28 s on 4 vCPUs (AMD EPYC).", "r²SCAN+rVV10 single point (16 atoms, 96 k-points): 10 s on 16 vCPUs (AMD EPYC).", "r²SCAN+rVV10 relaxation (16 atoms, 48 k-points, 5 steps): 15 s on 16 vCPUs (AMD EPYC).", "r²SCAN+rVV10 single point with band energies, 3 runs (16 atoms, 80 k-points): from 9 s (bands at 7 k-points) to 16 s (bands at 84 k-points) on 16 vCPUs (AMD EPYC), summing to 38 s.", "Together these used 20 vCPU-minutes."]}}